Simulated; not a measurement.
{"formula": "Nb6VPd", "space_group": "I4/mmm", "property": "plasma frequency and Fermi velocity", "method": {"name": "r²SCAN", "program": "The DFT code and BoltzTraP2 26.3.1", "known_error": "In our tests on 28 metals, its plasma frequencies missed the measured ones by 13% in the median and were mostly too high, most of all in the magnets Fe and FeSn, at 1.7 and 2.6 times the measured."}, "notes": ["BoltzTraP2 interpolated the bands from 2360 irreducible k-points. The sums over the Fermi surface are at 300 K, without spin–orbit coupling. The plasma frequency is Drude's, unscreened. All electrons are taken to have one mean free path λ, which isn't calculated. Correlations that make electrons heavier are left out.", "These are the figures of the magnetic order that is given, and can change much with that order.", "The remaining notes are on the crystal's structure and ground state.", "r²SCAN can give a metal moments that are too large, or that the real one lacks, and can choose the wrong order."], "structure": {"cell": {"a": 4.624, "c": 12.833}, "sites": [["Nb", "4e", 0, 0, 0.2447], ["Nb", "8g", 0, 0.5, 0.124], ["V", "2a", 0, 0, 0], ["Pd", "2b", 0, 0, 0.5]], "relaxed_in": "r²SCAN", "starting_structure": "a calculated one from the Alexandria database"}, "values": {"plasma_frequency_eV": 3.89, "rms_fermi_velocity_1e5_m_per_s": 3.39, "resistivity_times_mean_free_path_1e-16_ohm_m2": 12.1, "lowest_plasma_frequency_eV": 3.08, "highest_plasma_frequency_eV": 4.23, "resistivity_times_mean_free_path_along_best_axis_1e-16_ohm_m2": 10.3, "resistivity_times_mean_free_path_along_worst_axis_1e-16_ohm_m2": 18.7}, "ground_state": {"method": "r²SCAN", "program": "dft", "energy_above_hull_meV_per_atom": 76, "magnetic_order": "antiferromagnetic"}, "notes_on_the_results": {"notes": ["The plasma frequency is 4.23 eV in the ab plane and 3.08 along c, with a root mean square of 3.89. On their own k-mesh, these sums have 0.86 states per eV and atom at the Fermi level.", "The resistivity times λ is 10.3 × 10⁻¹⁶ Ω m² in the ab plane and 18.7 along c, with a harmonic mean of 12.1."]}, "run_times": {"this_property": ["r²SCAN single point with band energies, 16 runs (16 atoms, 400 k-points, spin-polarised): from 47 s (bands at 60 k-points) to 2.1 min (bands at 393 k-points) on 16 vCPUs (AMD EPYC), summing to 20 min.", "BoltzTraP2, band interpolation and Boltzmann transport, 5 runs (16 atoms, 30 bands): from 5 s (60 irreducible k-points) to 46 s (2,360 irreducible k-points) on 4 vCPUs (AMD EPYC), summing to 77 s.", "Together these used 5.4 vCPU-hours."]}}